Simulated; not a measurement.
{"material": "Ru(0001) on MoN-ended MoN(11−20) (δ-MoN structure)", "family": "metal films on conducting carbides and nitrides", "design": {"metal": "Ru(0001)", "substrate": "MoN(11-20):MoN"}, "interface": "Ru(0001) on MoN-ended MoN(11−20) (δ-MoN structure)", "metal_structure": "hcp", "model": "A clean film on a clean face, at 0 K. It is strained to a common cell with at least six of its atoms to a layer, and never to a smaller one or a multiple of that, even where the two lattices match, so it usually meets the face at many different sites. The work of adhesion is the work to part them, or twice the metal's surface energy if that is less. The contact angle follows from it by the Young–Dupré equation.", "method": "r²SCAN+rVV10 with PAW at 450 eV, in the DFT code. The learned potential PET-MAD searched for the face's reconstruction and the film's placing, and DFT relaxed the lowest that it found, with the ceramic's lower half held and the film's outer layers rigid. There is no dipole correction. Each material's crystal and surface energy, and an insulator's band edges, were calculated once beforehand, and aren't among this design's timed runs.", "check_against_measurements": {"summary": "The work of adhesion was compared with published wetting, mostly read at second hand (Samsonov 1980, Xiao 1996, Nicholas 1998, Frage 2002, and others). Nearly all is of liquid drops, whose works were divided by 0.78, the median ratio of the liquids' measured tensions to the calculated surface energies. Only six pairs on these crystals were scored, too few for a verdict. Changes between Ag, Cu, Co and Ni on TiN were 0.89 J/m² off, against 1.68 for predicting none. The one change of substrate was 2.7 J/m² off, against a single doubtful angle for Co on ZrN, so the least change is supported only for a change of metal. On TiN and TiC, Ag, Cu, Co and Sn came out 0.5 to 1.2 J/m² too high. Pairs that reacted in the laboratory or were disputed were left out, though some are allowed here, such as Co on TiC. The angle was not scored, and the height is unchecked. Those six are all on the rock salt structure. Two that were found later, Cu on Mo₂C and Ag on Ti₂SnC, were missed by 0.1 and 0.2 J/m². The second was calculated to wet fully, so its value is just twice silver's surface energy. The other structures are unchecked, as are films of Sb, Bi and compounds.", "properties": {"work of adhesion": {"bar": "missed, with an error in a change of 1.30 J/m² where at most 0.45 was allowed, on 4 independent changes where 8 were needed", "least_change_taken_as_resolved": "1.5 J/m²"}}}, "known_limit": "The work to part is the strained film's, while the metal's surface energy is the unstrained one. The contact angle, the cap on the work of adhesion and any interface energy therefore mix the two, and may be biased where the strain changes the film's area by over 5%, as it does in this cell. The size of that bias wasn't calculated.", "warnings": ["This face's ending names its highest atoms, or an ionic crystal's highest cation, which needn't make up its whole outer plane."], "work_of_adhesion_J_per_m2": 4.41, "work_to_part_J_per_m2": 4.41, "work_to_part_before_sides_relax_J_per_m2": 4.92, "work_to_part_by_PET_MAD_J_per_m2": 3.63, "given_back_as_sides_relax_J_per_m2": {"film": 0.16, "ceramic": 0.34}, "contact_angle_degrees": 69, "metal_surface_energy_J_per_m2": 3.24, "ceramic_surface_energy_mean_of_both_faces_J_per_m2": 2.89, "first_layer_above_highest_ceramic_atom_angstrom": 1.89, "first_layer_to_nearest_ceramic_atom": {"Ru–Mo": {"least_angstrom": 2.55, "mean_angstrom": 2.62, "film_atoms": 8, "film_atoms_near_the_least": 8, "near_means_within_angstrom": 0.35}, "Ru–N": {"least_angstrom": 2.06, "mean_angstrom": 2.47, "film_atoms": 8, "film_atoms_near_the_least": 5, "near_means_within_angstrom": 0.35}}, "in_the_top_angstrom_of_a_cell_of_the_bare_face": "4 N and 4 Mo", "area_angstrom2": 55.8, "film_principal_strains": [0.0616, 0.0443], "angle_as_laid_between_film_shortest_in_plane_bond_and_face_shortest_repeat_degrees": 0.0, "k_mesh": [5, 3, 1], "crystals": ["MoN is indexed in P63mc, with a = 5.723 Å, c = 5.630 Å, as DFT relaxed it. It started from the Crystallography Open Database's entry 1532798, which PET-MAD relaxed first."], "structure_relaxed_by_PET_MAD": {"cell_angstrom": [[0.0, 5.63, 0.0], [-9.913, 0.0, 0.0], [0.0, 0.0, 27.502]], "elements": ["Mo", "Mo", "N", "N", "N", "N", "Mo", "Mo", "Mo", "N", "N", "N", "Mo", "Mo", "N", "Mo", "Mo", "Mo", "N", "N", "N", "N", "Mo", "Mo", "N", "N", "N", "Mo", "Mo", "Mo", "Mo", "N", "Mo", "Mo", "N", "N", "N", "N", "Mo", "Mo", "N", "N", "Mo", "N", "Mo", "Mo", "Mo", "N", "Ru", "Ru", "Ru", "Ru", "Ru", "Ru", "Ru", "Ru", "Ru", "Ru", "Ru", "Ru", "Ru", "Ru", "Ru", "Ru", "Ru", "Ru", "Ru", "Ru", "Ru", "Ru", "Ru", "Ru", "Ru", "Ru", "Ru", "Ru", "Ru", "Ru", "Ru", "Ru"], "positions_angstrom": [[-7.475, 2.851, 6.731], [-2.439, 0.038, 6.731], [-3.948, 1.352, 6.703], [-5.965, 4.166, 6.704], [-2.324, 4.293, 5.5], [-7.59, 1.477, 5.5], [-7.416, 0.028, 6.699], [-2.496, 2.845, 6.699], [-4.79, 2.734, 7.994], [-6.64, 1.51, 8.051], [-3.273, 4.325, 8.051], [-8.922, 4.244, 6.776], [-9.874, 0.001, 8.04], [-0.04, 2.817, 8.04], [-0.991, 1.43, 6.777], [-5.124, 5.549, 7.994], [-2.546, 2.806, 9.38], [-7.367, 5.621, 9.38], [-9.088, 1.361, 9.497], [-0.826, 4.176, 9.497], [-5.782, 4.176, 9.498], [-4.131, 1.361, 9.498], [-2.41, 5.621, 9.615], [-7.503, 2.806, 9.615], [-1.662, 1.527, 10.912], [-8.252, 4.353, 10.902], [-3.289, 4.13, 10.913], [-9.805, 2.827, 10.871], [-4.908, -0.034, 10.888], [-5.024, 2.79, 10.882], [-0.117, 5.634, 10.884], [-6.618, 1.315, 10.911], [-7.447, 2.818, 12.26], [-2.432, 0.001, 12.286], [-4.104, 1.404, 12.34], [-5.815, 4.212, 12.321], [-0.842, 4.172, 12.315], [-9.074, 1.361, 12.338], [-7.376, 5.629, 12.602], [-2.455, 2.804, 12.585], [-6.58, 1.58, 13.733], [-8.368, 4.136, 13.675], [-4.903, 2.801, 13.687], [-3.419, 4.317, 13.664], [0.041, -0.025, 13.733], [-9.948, 2.741, 13.688], [-5.012, 0.041, 13.717], [-1.607, 1.316, 13.784], [-6.654, 5.44, 15.74], [-6.607, 2.526, 15.694], [-3.948, 4.164, 15.682], [-1.641, 5.493, 15.746], [-4.03, 1.306, 15.825], [-1.722, 2.584, 15.635], [-8.906, 4.063, 15.69], [-8.96, 1.274, 15.812], [-7.336, 4.012, 17.784], [-7.32, 1.216, 17.835], [-4.928, 2.691, 17.776], [-2.38, 4.029, 17.773], [-4.938, 5.446, 17.784], [-2.362, 1.241, 17.832], [-9.908, 2.679, 17.769], [-9.879, 5.449, 17.78], [-6.531, 5.454, 19.874], [-6.531, 2.639, 19.874], [-4.052, 4.046, 19.874], [-1.574, 5.454, 19.874], [-4.052, 1.232, 19.874], [-1.574, 2.639, 19.874], [-9.009, 4.046, 19.874], [-9.009, 1.232, 19.874], [-7.357, 4.046, 22.002], [-7.357, 1.232, 22.002], [-4.878, 2.639, 22.002], [-2.4, 4.046, 22.002], [-4.878, 5.454, 22.002], [-2.4, 1.232, 22.002], [-9.835, 2.639, 22.002], [-9.835, 5.454, 22.002]]}, "structure_relaxed_by_DFT": {"cell_angstrom": [[0.0, 5.63, 0.0], [-9.913, 0.0, 0.0], [0.0, 0.0, 27.502]], "elements": ["Mo", "Mo", "N", "N", "N", "N", "Mo", "Mo", "Mo", "N", "N", "N", "Mo", "Mo", "N", "Mo", "Mo", "Mo", "N", "N", "N", "N", "Mo", "Mo", "N", "N", "N", "Mo", "Mo", "Mo", "Mo", "N", "Mo", "Mo", "N", "N", "N", "N", "Mo", "Mo", "N", "N", "Mo", "N", "Mo", "Mo", "Mo", "N", "Ru", "Ru", "Ru", "Ru", "Ru", "Ru", "Ru", "Ru", "Ru", "Ru", "Ru", "Ru", "Ru", "Ru", "Ru", "Ru", "Ru", "Ru", "Ru", "Ru", "Ru", "Ru", "Ru", "Ru", "Ru", "Ru", "Ru", "Ru", "Ru", "Ru", "Ru", "Ru"], "positions_angstrom": [[-7.475, 2.851, 6.731], [-2.439, 0.038, 6.731], [-3.948, 1.352, 6.703], [-5.965, 4.166, 6.704], [-2.324, 4.293, 5.5], [-7.59, 1.477, 5.5], [-7.416, 0.028, 6.699], [-2.496, 2.845, 6.699], [-4.79, 2.734, 7.994], [-6.64, 1.51, 8.051], [-3.273, 4.325, 8.051], [-8.922, 4.244, 6.776], [-9.874, 0.001, 8.04], [-0.04, 2.817, 8.04], [-0.991, 1.43, 6.777], [-5.124, 5.549, 7.994], [-2.546, 2.806, 9.38], [-7.367, 5.621, 9.38], [-9.088, 1.361, 9.497], [-0.826, 4.176, 9.497], [-5.782, 4.176, 9.498], [-4.131, 1.361, 9.498], [-2.41, 5.621, 9.615], [-7.503, 2.806, 9.615], [-1.656, 1.514, 10.912], [-8.264, 4.342, 10.895], [-3.3, 4.13, 10.929], [-9.83, 2.812, 10.863], [-4.907, -0.011, 10.888], [-5.017, 2.804, 10.896], [-0.1, 5.628, 10.871], [-6.611, 1.318, 10.935], [-7.465, 2.814, 12.232], [-2.452, -0.005, 12.252], [-4.11, 1.391, 12.332], [-5.826, 4.206, 12.315], [-0.843, 4.191, 12.316], [-9.09, 1.382, 12.335], [-7.393, 5.622, 12.556], [-2.469, 2.798, 12.546], [-6.579, 1.577, 13.74], [-8.38, 4.135, 13.662], [-4.894, 2.781, 13.654], [-3.427, 4.31, 13.65], [0.058, -0.012, 13.684], [-9.996, 2.765, 13.664], [-5.051, 0.009, 13.669], [-1.623, 1.295, 13.8], [-6.657, 5.518, 15.682], [-6.593, 2.59, 15.664], [-3.932, 4.18, 15.648], [-1.634, 5.577, 15.665], [-4.041, 1.34, 15.784], [-1.698, 2.639, 15.637], [-8.9, 4.084, 15.658], [-8.972, 1.289, 15.786], [-7.333, 4.077, 17.732], [-7.34, 1.282, 17.8], [-4.904, 2.721, 17.751], [-2.376, 4.104, 17.727], [-4.916, 5.503, 17.742], [-2.388, 1.278, 17.796], [-9.88, 2.715, 17.741], [-9.865, 5.499, 17.743], [-6.53, 5.507, 19.794], [-6.53, 2.692, 19.794], [-4.052, 4.1, 19.794], [-1.573, 5.507, 19.794], [-4.052, 1.285, 19.794], [-1.573, 2.692, 19.794], [-9.008, 4.1, 19.794], [-9.008, 1.285, 19.794], [-7.356, 4.1, 21.922], [-7.356, 1.285, 21.922], [-4.878, 2.692, 21.922], [-2.399, 4.1, 21.922], [-4.878, 5.507, 21.922], [-2.399, 1.285, 21.922], [-9.834, 2.692, 21.922], [-9.834, 5.507, 21.922]]}, "notes_on_the_results": {"warnings": ["Relaxed from where they part, the two sides would give 4.46 J/m². The work to part is less, since a side lies lower when it's relaxed as it was first made."]}, "run_times": ["search of a film's placings with PET-MAD (80 atoms): 92 s on 16 vCPUs (AMD EPYC).", "r²SCAN+rVV10 relaxation of a slab, 5 runs (32 to 80 atoms): 33 to 203 s each on 16 vCPUs (AMD EPYC)."]}